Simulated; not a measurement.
{"formula": "CsKTeO3", "space_group": "P-3m1", "property": "orbital make-up of the electronic states", "method": {"name": "r²SCAN, with Löwdin's projections of the states", "program": "our DFT code", "known_error": "In our tests on 61 crystals, our DFT code and VASP agreed within 0.05 eV on a centre and 1 point on a share nine times in ten, but another choice of orbitals often changes a share by 10 to 60% of itself, and typically moves a centre by 0.1 eV, or by 0.3 for an early metal's d and 0.7 for a metal's p."}, "notes": ["Our DFT code projects the states on free atoms' orbitals, made orthogonal by Löwdin's method, and our own script averages over energy, so counts and shares are approximate.", "A shell's centre is the mean energy of the middle 80% of its filled states, over all its element's atoms, and its marks are the means around their 10% and 90% points. Its count includes its share of the bonds, so a formally empty shell has one too.", "What a shell has below the lowest energy that is counted, as in the 2s bands of N, O and F, is left out, so its count can be short.", "Energies are from the valence-band top, and states are counted down to −12 eV, or −17 for Cs 5p, K 3p and Te 5s. A shell may have gaps between its marks, so its centre is a mean and needn't be a level. Weight in a distant band can pull a mark far out, and the centre too.", "The shares of the highest filled and the lowest empty state are means over any states that are degenerate with them. Those within 0.3 eV can differ, since a flatter band nearby can outweigh that state.", "The rest of the states lies in shells that aren't named, such as most elements' outer s, or in no orbital, as between the atoms. Most metals' empty p shells aren't projected on, so their neighbours' counts and shares take in part of that weight.", "The empty d shell of Cs isn't projected on, so the other atoms' shares take in part of that weight.", "These states are calculated without spin–orbit coupling, which would split Cs 5p and Te 5p.", "The remaining notes are on the crystal's structure and ground state.", "The gap in r²SCAN is typically 20 to 30% too narrow, by our tests."], "structure": {"cell": {"a": 6.436, "c": 7.566}, "sites": [["Cs", "2d", "1/3", "2/3", 0.1382], ["K", "1a", 0, 0, 0], ["K", "1b", 0, 0, 0.5], ["Te", "2d", "1/3", "2/3", 0.6518], ["O", "6i", 0.1843, 0.8157, 0.7624]], "relaxed_in": "r²SCAN", "starting_structure": "a calculated one, made by putting other elements into a structure from the Materials Project or the Crystallography Open Database and relaxing it with the learned potential PET-OMat"}, "values": {"filled_shells": {"Cs 5p": {"electrons_per_atom": 5.9, "centre_eV": -6.74, "lower_mark_eV": -6.9, "upper_mark_eV": -6.3}, "K 3p": {"electrons_per_atom": 6.0, "centre_eV": -11.61, "lower_mark_eV": -11.7, "upper_mark_eV": -11.4}, "Te 5s": {"electrons_per_atom": 1.2, "centre_eV": -7.92, "lower_mark_eV": -8.6, "upper_mark_eV": -1.2}, "Te 5p": {"electrons_per_atom": 2.1, "centre_eV": -3.44, "lower_mark_eV": -5.1, "upper_mark_eV": -1.5}, "O 2p": {"electrons_per_atom": 5.1, "centre_eV": -1.53, "lower_mark_eV": -4.2, "upper_mark_eV": -0.3}}, "shares_within_0.3_eV_of_the_valence_band_top_percent": {"O 2p": 75, "Te 5p": 9, "Te 5s": 8, "the rest": 8}, "shares_within_0.3_eV_of_the_conduction_band_bottom_percent": {"Te 5p": 44, "O 2p": 26, "the rest": 30}, "shares_of_the_highest_filled_state_percent": {"O 2p": 73, "Te 5p": 11, "Te 5s": 8, "the rest": 7}, "shares_of_the_lowest_empty_state_percent": {"Te 5p": 38, "O 2p": 24, "the rest": 38}}, "ground_state": {"method": "r²SCAN", "program": "our DFT code", "energy_above_hull_meV_per_atom": 0, "magnetic_order": "none"}, "notes_on_the_results": {"notes": ["The highest energy at which Cs 5p holds most of the states is −6.44 eV, and the next band begins 2.50 eV above that. The highest energy at which K 3p holds most of the states is −11.34 eV, and the next band begins 2.55 eV above that."]}, "run_times": {"this_property": ["Our DFT code, r²SCAN single point with density of states (12 atoms, 100 k-points, 800-point k-mesh for the density of states): 10 s on 16 vCPUs (AMD EPYC)."]}}